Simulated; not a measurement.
{"formula": "Ba4SeS3", "space_group": "Cmmm", "property": "refractive index and optical absorption", "method": {"name": "r²SCAN+rVV10 by independent particles, moved to HSE06's gap, without excitons, local fields, phonons or spin–orbit coupling", "program": "dft", "known_error": "In our tests on 54 crystals with direct gaps over 1.2 eV, it missed the refractive index measured below the gap by 3% on average, while Abbe numbers were about a quarter too high, and absorption near the edge was often only half the measured."}, "notes": ["The onsets share the error of HSE06's gap. In our tests on 150 semiconductors to which it gave 1 to 4 eV, HSE06 missed the measured gap by 0.3 eV on average, and was up to about 1 eV too narrow in ionic ones.", "The remaining notes are on the crystal's structure and ground state.", "The gap in r²SCAN+rVV10 is typically 20 to 30% too narrow, by our tests."], "caution": "Some of these results are doubtful; see the notes after them.", "values": {"refractive_index_at_long_wavelengths": 2.13, "electronic_permittivity": 4.52, "refractive_index_at_589_nm": 2.23, "birefringence_at_long_wavelengths": 0.001, "birefringence_at_589_nm": 0.001, "abbe_number": 13, "onset_of_direct_absorption_at_1_per_μm_eV": 3.14, "onset_above_band_gap_eV": 0.15, "onset_of_direct_absorption_at_10_per_μm_eV": 3.42, "direct_absorption_at_589_nm_per_μm": 0, "efficiency_of_an_ideal_solar_cell_0.5_μm_thick_by_direct_absorption_percent": 3.2}, "structure": {"cell": {"a": 9.118, "b": 12.894, "c": 4.558}, "sites": [["Ba", "4g", 0.2446, 0, 0], ["Ba", "4j", 0, 0.2473, 0.5], ["Se", "2c", 0.5, 0, 0.5], ["S", "2d", 0, 0, 0.5], ["S", "4e", 0.25, 0.25, 0]], "relaxed_in": "r²SCAN+rVV10", "starting_structure": "a calculated one from the Alexandria database"}, "ground_state": {"method": "r²SCAN+rVV10", "program": "dft", "energy_above_hull_meV_per_atom": 5, "magnetic_order": "none"}, "notes_on_the_results": {"notes": ["Every transition is moved up by 0.57 eV, which makes the least direct gap 2.99 eV, as in HSE06. That is also its band gap.", "The transition across r²SCAN+rVV10's least direct gap, at Γ, is weak: its Kane energy 2|p|²/m is 0.13 eV, as a mean over polarisations (0.12 along a, 0.00 along b and 0.27 along c). That is summed over the 3 transitions within about 0.03 eV of the lowest. The first transition at that point whose mean Kane energy is 1 eV or more lies 0.16 eV higher.", "The polarisations' onsets lie close together: their spread, from where one reaches 1 per μm to where all do, is 0.01 eV.", "Up to 10 eV, the mean ε₂, smoothed, has peaks of 7.1 at 6.8 eV and 7.5 at 7.7 eV.", "Sunlight (AM1.5G) offers 1.9 mA/cm² above the band gap of 2.99 eV, of which a film 500 nm thick on a mirror, with no reflection at its front, absorbs 1.3. With only the radiative loss of a perfect absorber with that gap, a film's efficiency would be 3.2%.", "Spin–orbit coupling, which is left out, narrows the band gap by 0.08 eV, and may move the onsets by as much."]}, "run_times": {"this_property": ["HSE06 single point with band energies (8 atoms, 45 k-points, bands at 6 k-points): 19 s on 16 vCPUs (AMD EPYC).", "r²SCAN+rVV10 single point with independent-particle optics, 2 runs (8 atoms, 54 k-points): 21 s (1 k-point for the optics, 37 empty bands) and 4.3 min (67 empty bands) on 4 vCPUs (AMD EPYC).", "Together these used 24 vCPU-minutes."]}}